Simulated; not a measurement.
{"property": "adsorption energy", "adsorbate": "Ta(NtBu)(NEt2)3", "adsorbate_name": "(tert-butylimido)tris(diethylamido)tantalum", "adsorbate_formula": "C16H39N4Ta", "surface": "bare Pd(111)", "series": ["Adsorption of compounds of Ta on bare Pd(111), changing the ligands", "Adsorption of Ta(NtBu)(NEt2)3 on the close-packed faces of bare metals, changing the metal"], "definition": "The energy of the slab with one adsorbate, less those of the relaxed clean slab and the free adsorbate, so that a negative one means binding. It has no zero-point, thermal or spin–orbit term.", "method": "Plane-wave PAW DFT, with a dipole correction and Gaussian smearing of 0.2 eV, extrapolated to none. r²SCAN+rVV10 relaxed the slabs at a cutoff of 570 eV with a shifted 2×2 mesh, and their energies are single points with a shifted 3×3 mesh. rev-vdW-DF2 and vdW-DF2 each relaxed the lowest structure and its references again, with no search of its own (so a looser form may be lower in it) and with the slab scaled to its own lattice, at 510 eV (570 for vdW-DF2). The free adsorbate is in a box, at Γ with 0.01 eV of smearing, relaxed from a conformer that the learned potential OrbMol chose. The DFT code's cutoffs are the middle of a smooth edge, and its single points have its search for lower electronic states. The slab's runs have no spin, though r²SCAN+rVV10 would lower the clean one's free energy at this smearing by 0.71 eV by making it magnetic, which is probably an artefact.", "slab": "The slab was cut from the bulk crystal, with 4 atomic layers. The lowest 2 are held at the bulk's places. Its pattern was then repeated in a wider cell. Its cell has 100 Pd, and one adsorbate on one side, which is 0.61 per nm².", "search": "The learned potential PET-MAD with D3 and another learned potential proposed poses from 240 starts and 48 further moves. DFT took a few steps in 10 trials, and went on to relax 3. The search was for the whole molecule, and didn't look for its reactions, whose products may lie much lower. Starts were put in contact, so a barrier may lie between the gas and a structure here.", "known_errors": "Against 16 measured energies of NH₃ and small organic molecules on Cu, Ag, Au and Pt, r²SCAN+rVV10 failed our check. It missed them by 0.22 eV on average (31% of their mean), always binding too strongly, and changes between like cases by 0.22 eV (42%). The other methods' errors in the energies were 11% in rev-vdW-DF2, 34% in vdW-DF2 and 55% in RPBE (4 cases). None of those adsorbates had Ta. Against the RPA on its own structures, on Cu, Ru, Mo and TiN, r²SCAN+rVV10 bound molecules more strongly by 0.42 eV on average (44%, in 38 cases), and atoms and radicals by 0.45 eV (12%, in 17). rev-vdW-DF2 did so by 21% and 13%. In 70 random cases, two searches that were at least as thorough as this one differed by over 0.05 eV in five (by up to 1.2 eV, or about 50%), and in a sixth only one of them found a minimum with the molecule whole. So a lower structure is missed in a few per cent or more. In 25 cases, 1.3 to 2 times the area moved the energy by 0.02 eV on average (1%), and 0.19 at most. On ten metallic faces two more held layers moved CO's and O's energies by 0.06 eV on average (2%), and by 0.13 at most.", "adsorption_energy_eV": {"r²SCAN+rVV10": -3.11, "rev-vdW-DF2": -2.3, "vdW-DF2": -0.98}, "agreement": "The 3 functionals agree on the sign. They span 2.13 eV, or 68% of r²SCAN+rVV10's value.", "log10_of_the_desorption_rate_per_s": {"about": "Only an estimate, which takes the binding energy for the barrier. Its prefactor of 1e16 per second is assumed, and could be off by two or three powers of ten. Each 0.1 eV of error in the energy is about another, and r²SCAN+rVV10 mostly binds too strongly, so the true rate is probably higher, and may lie outside the range. A reaction may come first.", "150 °C": {"r²SCAN+rVV10": -21, "range_over_the_functionals": [-21, 4]}, "300 °C": {"r²SCAN+rVV10": -11, "range_over_the_functionals": [-11, 7]}}, "in_r²SCAN+rVV10": {"geometry": {"about": "A bond here is a distance within 0.4 Å of the sum of two covalent radii, or 0.3 Å with H.", "binding": "Its Ta is bonded to 2 Pd of the surface; 2 of its N are each bonded to 1 Pd of the surface.", "bonds_to_the_surface": {"adsorbate Ta (which had bonds to 4 N) to surface Pd": {"ang": [2.76, 2.86], "bond_index_ICOBI": [0.3, 0.3]}, "adsorbate N (which had bonds to 2 C and 1 Ta) to surface Pd": {"ang": [2.11, 2.12], "bond_index_ICOBI": [0.42, 0.43]}}, "height_of_its_lowest_N_over_the_outermost_Pd_ang": 2.29, "its_most_changed_bonds_free_and_adsorbed_ang": {"Ta–N": [[2.0, 2.335], [1.984, 2.251], [2.015, 2.007], [1.782, 1.783]], "C–N": [[1.461, 1.49], [1.46, 1.483], [1.457, 1.479], [1.461, 1.482]], "C–H": [[1.092, 1.113], [1.092, 1.11], [1.092, 1.108], [1.1, 1.086]]}, "largest_move_in_the_slab_but_for_H_ang": {"Pd": 0.25}, "shortest_distance_to_its_periodic_images_ang": 3.31}, "parts_of_the_energy_eV": {"straining_the_slab": 0.23, "straining_the_adsorbate": 3.65, "between_its_periodic_images_without_the_slab": -0.03, "joining_the_two_in_those_shapes": -6.96}, "rVV10's_term_within_the_whole_eV": -1.87, "bader_charges_e": {"net_on_the_adsorbate's_atoms": 0.43, "at_its_closest_bonds_before_and_after": {"adsorbate Ta (which had bonds to 4 N)": [2.5, 2.37], "adsorbate N (which had bonds to 2 C and 1 Ta)": [-1.24, -1.07], "surface Pd": [-0.03, -0.19]}}, "dipole_of_the_free_adsorbate_debye": 1.63, "work_function_clean_and_covered_eV": [5.32, 3.83], "d_band_centre_of_the_clean_site_from_the_fermi_level_eV": {"Pd": -1.82}, "other_relaxed_structures": [{"binding": "Its Ta is bonded to 2 Pd of the surface; 3 of its N are each bonded to 1 Pd of the surface; 1 of its H is bonded to 1 Pd of the surface.", "closest_bonds": ["adsorbate Ta (which had bonds to 4 N) to surface Pd, 2.76 Å", "adsorbate Ta (which had bonds to 4 N) to surface Pd, 2.79 Å"], "energy_from_the_same_zero_eV": -2.96}, {"binding": "1 of its H is bonded to 1 Pd of the surface.", "closest_bonds": ["adsorbate H (which had bonds to 1 C) to surface Pd, 1.96 Å"], "energy_from_the_same_zero_eV": -2.27}], "structure": {"about": "In Å, from the slab's nearest atom, with z along the outward normal.", "cell_ang": [[13.755, 0.0, 0.0], [-6.877, 11.912, 0.0], [0.0, 0.0, 31.0]], "adsorbate": ["Ta 3.19 3.69 2.57", "C 1.75 6.35 5.25", "C 1.66 6.31 3.72", "C 0.18 6.30 3.31", "C 2.29 7.60 3.18", "N 2.34 5.12 3.23", "H 1.21 5.52 5.71", "H 1.30 7.28 5.62", "H 2.79 6.32 5.58", "H -0.29 7.23 3.63", "H -0.36 5.47 3.75", "H 0.09 6.24 2.21", "H 2.37 7.56 2.08", "H 3.28 7.78 3.58", "H 1.66 8.45 3.43", "C -0.04 2.98 4.35", "C 0.09 2.89 2.83", "N 1.39 2.36 2.37", "C 1.59 0.99 2.91", "C 0.41 0.03 2.92", "H 0.74 3.62 4.76", "H 0.02 2.00 4.83", "H -1.01 3.41 4.59", "H -0.03 3.88 2.39", "H -0.72 2.26 2.43", "H 1.92 1.12 3.94", "H 2.43 0.53 2.36", "H -0.29 0.24 3.73", "H 0.77 -0.99 3.03", "H -0.20 0.07 1.99", "C 7.00 2.75 2.62", "C 6.45 4.06 3.13", "N 5.30 4.67 2.42", "C 5.18 6.06 2.94", "C 6.43 6.93 3.01", "H 7.76 2.95 1.83", "H 6.23 2.06 2.25", "H 7.56 2.22 3.40", "H 7.28 4.77 3.14", "H 6.13 3.94 4.18", "H 4.43 6.55 2.32", "H 4.75 5.99 3.95", "H 7.08 6.79 2.13", "H 6.12 7.98 3.03", "H 7.04 6.74 3.89", "C 4.64 3.55 6.45", "C 3.42 3.14 5.62", "N 3.73 2.74 4.25", "C 4.54 1.51 4.17", "C 4.17 0.35 5.09", "H 4.33 3.77 7.47", "H 5.11 4.44 6.04", "H 5.39 2.76 6.50", "H 2.74 3.98 5.57", "H 2.89 2.33 6.13", "H 4.52 1.16 3.13", "H 5.59 1.75 4.38", "H 4.81 -0.49 4.84", "H 4.32 0.60 6.14", "H 3.13 0.02 4.97"], "nearest_atoms_of_the_slab": ["Pd 0.00 0.00 0.00", "Pd 6.88 2.37 0.02", "Pd 1.39 2.40 0.26", "Pd 5.49 4.76 0.31", "Pd 6.89 7.17 0.04", "Pd 1.37 7.18 0.04", "Pd 4.12 7.18 0.04", "Pd 2.78 0.00 0.05", "Pd -1.38 2.40 0.05", "Pd -0.01 4.81 0.04", "Pd 8.27 4.79 0.04", "Pd 9.65 2.40 0.03", "Pd 2.74 4.81 0.09", "Pd -1.38 7.18 0.06", "Pd 4.12 2.40 0.20", "Pd 2.75 9.55 0.05", "Pd 5.50 0.01 0.07", "Pd -2.75 0.02 0.05", "Pd 9.64 7.17 0.06", "Pd -1.37 -2.37 0.04", "Pd 1.39 -2.37 0.04", "Pd 8.26 0.00 0.05", "Pd -2.75 4.79 0.05", "Pd 0.00 9.55 0.06"]}}, "as_the_other_functionals_relaxed_it": {"rev-vdW-DF2": {"lattice_longer_by_percent": 0.6, "bond_from_its_Ta_to_Pd_ang": 2.79}, "vdW-DF2": {"lattice_longer_by_percent": 5.1, "bond_from_its_Ta_to_Pd_ang": 2.94}}, "orbital_levels_from_the_vacuum_eV": {"about": "An empty level within 1.2 eV of the vacuum is left out.", "r²SCAN+rVV10": {"free_adsorbate": {"highest_filled": -4.75}}}, "runs_below": "They are those on the slab with its adsorbate, and any that ran out of memory. The references' had like inputs, and are left out with their warnings. The first steps were stopped after six on purpose, which the DFT code can call a failure.", "run_times": ["relaxations with a learned potential, and not DFT (160 atoms): 62 s on one shared H100.", "search for poses with the learned potential PET-MAD-S 1.6.0 and D3 (160 atoms): 3,797 s on 16 vCPUs (AMD EPYC).", "run in the DFT code that needed more memory, 8 runs: 37 to 617 s each on 8 vCPUs (AMD EPYC, Intel Xeon).", "r²SCAN+rVV10 first steps from several poses in the DFT code, 3 runs (160 atoms): 943 to 6,055 s each on 16 vCPUs (AMD EPYC, Intel Xeon).", "r²SCAN+rVV10 relaxation, 3 runs (160 atoms): 185 to 1,951 s each on 16 vCPUs (AMD EPYC, Intel Xeon).", "r²SCAN+rVV10 single point, 3 runs (160 atoms): 399 to 760 s each on 32 vCPUs (AMD EPYC).", "rev-vdW-DF2 relaxation (160 atoms): 688 s on 16 vCPUs (Intel Xeon).", "rev-vdW-DF2 single point (160 atoms): 127 s on 32 vCPUs (AMD EPYC).", "vdW-DF2 relaxation (160 atoms): 784 s on 16 vCPUs (AMD EPYC).", "vdW-DF2 single point (160 atoms): 117 s on 32 vCPUs (AMD EPYC)."]}